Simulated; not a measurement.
{"material": "amorphous Zr₇₃Ta₂₀Fe₇", "nominal_atomic_percent": {"Fe": 7.0, "Ta": 20.0, "Zr": 73.0}, "how_its_cells_were_made": "The learned potential PET-OMat-S 1.0 cooled 6 melts of about 100 atoms (starting temperature 2100 to 2500 K) at 16 to 59 K/ps, with its pressure corrected to DFT's, to 45% of their starting temperature, and then to 300 K in a few ps. VASP, in r²SCAN at one k-point, with collinear spin from a ferromagnetic start, then relaxed each glass's atoms and volume at 0 K. So fast a quench leaves more disorder than a real glass has, and the composition may really crystallise or unmix.", "cell": "Number 2 of 6. One cell's values scatter about the glass's.", "atoms_in_the_cell": {"Fe": 7, "Ta": 20, "Zr": 73}, "structure": {"method": "A learned potential's quench, relaxed in r²SCAN by VASP.", "cubic_cell_side_angstrom": 12.881, "positions_angstrom": {"Fe": [[9.92, 10.15, 5.29], [11.36, 6.86, 8.92], [4.07, 4.89, 6.34], [3.98, 9.01, 1.29], [5.91, 6.54, 11.26], [0.86, 11.29, 4.67], [6.67, 0.2, 4.07]], "Ta": [[12.47, 12.69, 1.36], [7.52, 0.02, 1.77], [9.42, 8.6, 1.49], [9.86, 11.47, 1.07], [12.86, 5.83, 3.3], [10.23, 4.91, 5.11], [4.49, 7.3, 6.68], [10.61, 2.12, 5.68], [4.98, 9.01, 11.48], [2.08, 5.13, 7.8], [7.5, 10.21, 10.01], [2.11, 7.53, 2.21], [5.3, 11.74, 10.6], [3.48, 2.7, 0.2], [2.71, 10.44, 10.12], [11.36, 10.65, 3.36], [0.18, 0.66, 3.92], [9.67, 8.51, 9.33], [10.42, 7.92, 4.04], [2.2, 0.77, 1.75]], "Zr": [[6.79, 8.4, 4.8], [3.6, 11.44, 0.04], [11.3, 0.32, 11.24], [6.99, 10.56, 0.22], [0.43, 8.68, 4.46], [0.66, 11.38, 12.04], [1.0, 0.96, 6.66], [5.62, 4.68, 1.49], [1.71, 8.07, 7.67], [2.28, 6.08, 4.98], [3.29, 2.66, 7.58], [5.1, 11.05, 2.66], [8.47, 5.27, 12.78], [0.46, 2.8, 9.11], [4.79, 9.8, 8.25], [12.47, 6.38, 6.42], [5.65, 1.82, 9.51], [10.32, 1.73, 0.46], [11.6, 12.08, 6.05], [10.53, 1.37, 8.55], [5.66, 0.86, 12.54], [11.6, 9.26, 7.0], [2.87, 0.73, 10.73], [3.58, 7.17, 9.75], [8.65, 2.71, 10.71], [8.61, 5.53, 9.71], [8.62, 12.87, 5.98], [8.11, 9.73, 7.1], [0.76, 2.11, 12.14], [8.02, 8.01, 11.79], [3.82, 6.39, 12.81], [5.68, 1.51, 6.21], [3.22, 12.64, 4.7], [10.96, 4.37, 8.1], [1.68, 10.61, 2.29], [0.29, 12.3, 9.09], [10.06, 0.45, 3.28], [6.34, 7.96, 1.41], [5.35, 3.87, 4.42], [8.33, 12.73, 11.39], [0.76, 5.49, 0.16], [3.02, 4.02, 10.55], [2.55, 2.55, 4.39], [12.28, 8.7, 1.33], [8.07, 2.67, 4.27], [1.89, 8.61, 12.21], [10.08, 11.37, 8.8], [12.68, 9.25, 9.89], [9.45, 6.94, 6.84], [0.58, 5.98, 10.01], [6.67, 7.56, 8.82], [10.34, 10.17, 11.68], [11.06, 7.15, 11.65], [3.48, 9.27, 4.57], [4.83, 6.71, 3.59], [4.99, 1.52, 2.57], [6.95, 5.69, 6.15], [8.22, 3.04, 7.36], [7.21, 12.64, 8.41], [2.67, 4.55, 2.28], [5.97, 4.02, 11.49], [8.03, 5.88, 3.19], [10.77, 6.02, 1.56], [5.74, 11.25, 5.68], [8.23, 10.61, 3.39], [7.69, 2.76, 1.09], [0.12, 3.69, 5.5], [0.19, 2.89, 2.0], [1.86, 10.77, 6.88], [3.89, 12.62, 8.01], [5.46, 4.72, 8.51], [10.46, 3.53, 2.92], [11.24, 4.11, 11.36]]}}, "density": {"method": "The volume that VASP's r²SCAN gave after the learned potential's quench.", "known_error": "Against 31 measured amorphous metals it was 3% high on average, and its root-mean-square error in a change was 9%.", "g_per_cm3": 8.29}}